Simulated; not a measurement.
{"formula": "Hf7Co2Bi2", "space_group": "Imm2", "property": "magnetic ground state among collinear orders", "method": {"name": "r²SCAN", "program": "dft", "known_error": "On metals of V to Ni other than oxides and halides in our tests, it told rightly whether a magnet has a net moment or is an antiferromagnet in 82 of 96, made strong magnets' net moments 14% too large on average, and gave moments to 13 of 22 that have no magnetic order. Its competing phases and elements may have used any of our builds. Put on one zero, their energies agreed within 0.13 meV per atom in nine of ten, but about one magnetic run in fifty ended in another state."}, "notes": ["The values leave out spin–orbit coupling.", "r²SCAN puts the magnetic metals Cr, Fe and Co too low in energy beside many of their compounds, so one that has been made can seem unstable, most of all where that element is among its competing phases."], "structure": {"cell": {"a": 3.47, "b": 14.738, "c": 9.009}, "sites": [["Hf", "2a", 0, 0, 0], ["Hf", "4d", 0, 0.1448, 0.4327], ["Hf", "4d", 0, 0.3193, 0.6358], ["Hf", "4d", 0, 0.3421, 0.277], ["Co", "4d", 0, 0.233, 0.948], ["Bi", "2a", 0, 0, 0.6675], ["Bi", "2b", 0, 0.5, 0.7825]], "relaxed_in": "r²SCAN", "starting_structure": "a calculated one from the Alexandria database"}, "values": {"magnetic_order": "none", "kind_of_order_is_decided_in_this_method": true, "net_moment_μB_per_formula_unit": 0.0}, "ground_state": {"method": "r²SCAN", "program": "dft", "energy_above_hull_meV_per_atom": 71}, "notes_on_the_results": {"notes": ["No lower state came from starting with parallel or opposed spins."]}}